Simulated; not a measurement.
{"formula": "MgMnInS4", "space_group": "Imma", "property": "band gap", "method": {"name": "HSE06, without phonons or spin–orbit coupling", "program": "dft", "known_error": "In our tests HSE06 and r²SCAN disagreed on which magnets are half-metals, as on Co₂MnSi and Co₂FeSi, and we have no test of one spin's gap against measurement."}, "notes": ["HSE06 exaggerates a metal's splitting of the spins, and can make a half-metal of one that really has no such gap, or no moments.", "The calculation keeps the crystal's symmetry, so it could miss a gap that needs orbitals or charges to order, or atoms to pair.", "The remaining notes are on the crystal's structure and ground state.", "Without a U, r²SCAN can turn an insulating sulfide or selenide with moments into a metal, as r²SCAN did GaV₄S₈ in our tests, though most such metals had no gap in HSE06 either.", "r²SCAN can give a metal moments that are too large, or that the real one lacks, and can choose the wrong order."], "values": {"band_gap_eV": 0.0, "gap_of_one_spin_eV": 2.49}, "structure": {"cell": {"a": 7.479, "b": 7.602, "c": 10.345}, "sites": [["Mg", "4e", 0, 0.25, 0.626], ["Mn", "4c", 0.25, 0.25, 0.25], ["In", "4a", 0, 0, 0], ["S", "8h", 0, 0.026, 0.2502], ["S", "8i", 0.2386, 0.25, 0.0163]], "relaxed_in": "r²SCAN", "starting_structure": "a calculated one from the Materials Project"}, "ground_state": {"method": "r²SCAN", "program": "dft", "energy_above_hull_meV_per_atom": 52, "band_gap_eV": 0.0, "magnetic_order": "ferromagnetic"}, "notes_on_the_results": {"notes": ["It is a half-metal in HSE06: the minority spin has a gap of 2.49 eV, with the Fermi level about 1.0 eV above the gap's lower edge.", "In r²SCAN it is a half-metal too."]}, "run_times": {"this_property": ["HSE06 single point with band energies (14 atoms, 4×4×4 k-mesh, bands at 3 k-points, spin-polarised): 55 s on 16 vCPUs (AMD EPYC).", "HSE06 single point with band energies (14 atoms, 4×4×4 k-mesh, bands at 3 k-points, spin-polarised): 42 s on 32 vCPUs (AMD EPYC).", "PBEsol+U single point, 2 runs (14 atoms, 2×2×2 k-mesh, spin-polarised): 7 to 9 s each on 4 vCPUs (AMD EPYC).", "PBEsol+U search for the lowest filling of the orbitals (14 atoms, 2×2×2 k-mesh, spin-polarised, light settings): 6 s on 4 vCPUs (AMD EPYC).", "Together these used 39 vCPU-minutes."]}}